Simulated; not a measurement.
{"formula": "La6Mg2CoN", "space_group": "I4/m", "property": "electric field gradients and quadrupole couplings", "method": {"name": "r²SCAN", "program": "dft", "known_error": "In our tests on 74 crystals, 83 quadrupole couplings of various elements lay typically 10% from the measured ones, and within 25% four times in five, though small ones can be far off."}, "notes": ["The gradients are for atoms at rest. Vzz is the tensor's principal value of largest size. A coupling is the size of eQVzz/h, for the isotope's tabulated quadrupole moment Q (Stone, IAEA, INDC(NDS)-0833, 2021). A site's number counts its element's sites in the structure's order."], "caution": "Some of these results are doubtful; see the notes after them.", "structure": {"cell": {"a": 7.524, "c": 10.646}, "sites": [["La", "4e", 0, 0, 0.2482], ["La", "8h", 0.2301, 0.2975, 0], ["Mg", "4d", 0, 0.5, 0.25], ["Co", "2a", 0, 0, 0], ["N", "2b", 0, 0, 0.5]], "relaxed_in": "r²SCAN", "starting_structure": "a calculated one from the Alexandria database"}, "values": {"sites": {"La1": {"Vzz_1e21_V_per_m2": -8.87, "asymmetry": 0.0, "isotope": "139La", "quadrupole_coupling_size_MHz": 44.2, "highest_NQR_line_MHz": 9.46}, "La2": {"Vzz_1e21_V_per_m2": -17.4, "asymmetry": 0.0, "isotope": "139La", "quadrupole_coupling_size_MHz": 86.8, "highest_NQR_line_MHz": 18.6}, "Mg": {"Vzz_1e21_V_per_m2": 0.33, "asymmetry": 0.0, "isotope": "25Mg", "quadrupole_coupling_size_MHz": 1.57, "highest_NQR_line_MHz": 0.472}, "Co": {"Vzz_1e21_V_per_m2": 5.63, "asymmetry": 0.0, "Vzz_axis": "along c (towards a neighbouring La)", "isotope": "59Co", "quadrupole_coupling_size_MHz": 57.1, "highest_NQR_line_MHz": 12.2}, "N": {"Vzz_1e21_V_per_m2": 1.7, "asymmetry": 0.0, "isotope": "14N", "quadrupole_coupling_size_MHz": 0.842, "highest_NQR_line_MHz": 0.631}}}, "ground_state": {"method": "r²SCAN", "program": "dft", "energy_above_hull_meV_per_atom": 99, "magnetic_order": "none"}, "notes_on_the_results": {"notes": ["By Löwdin's projections, Co's d orbitals hold 8.02 electrons, and dxy + dx²−y² − (dxz + dyz)/2 − dz² is +0.02, with z along the axis of Vzz. These counts move charge from anions to cations, so they compare only between sites with like neighbours, and to about 0.03 electron. A positive imbalance makes Vzz more positive, but uneven p orbitals, which aren't counted, often outweigh it.", "At La1, La2, Mg and N, a coarser mesh of k-points may change the gradient by up to a quarter, or by 0.04 × 10²¹ V/m² where it is small."]}, "run_times": {"this_property": ["r²SCAN single point with electric field gradients, 2 runs (10 atoms): 15 s (576 k-points) and 27 s (11×11×11 k-mesh) on 16 vCPUs (AMD EPYC).", "r²SCAN single point (10 atoms, 300 k-points): 38 s on 4 vCPUs (AMD EPYC).", "Together these used 14 vCPU-minutes."]}}